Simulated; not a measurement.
{"formula": "Gd2O3", "space_group": "Ia-3", "property": "relaxed structure and ground state", "method": {"name": "r²SCAN", "program": "VASP 6.6.1", "in_general": "The crystal is relaxed with density functional theory in VASP, a plane-wave PAW code, using r²SCAN, a meta-GGA functional, with spin. DFT starts from a learned potential's guess (PET-MAD or PET-OMat) where that lies near the starting structure, and from the starting structure too where the guess goes far. A few collinear magnetic orders are tried wherever a moment survives, and the relaxation keeps the starting symmetry unless such an order lowers it. All this is at 0 K, for perfectly ordered crystals, without zero-point energy, spin–orbit coupling, a Hubbard U or long-range dispersion forces. VASP gives the energies, forces and stresses, and our own optimiser moves the atoms and the cell, with the stress corrected for the finite cutoff."}, "structure": {"cell": {"a": 10.801}, "sites": [["Gd", "8a", 0, 0, 0], ["Gd", "24d", 0.2815, 0, 0.25], ["O", "48e", 0.0993, 0.1408, 0.6293]], "relaxed_in": "r²SCAN", "starting_structure": "a measured one from the Crystallography Open Database", "before_relaxation": {"space_group": "Ia-3", "cell": {"a": 10.811}, "sites": [["Gd", "8a", 0, 0, 0], ["Gd", "24d", 0.2793, 0, 0.25], ["O", "48e", 0.0986, 0.139, 0.624]]}}, "values": {"volume_Å3_per_atom": 15.75, "density_g_per_cm3": 7.64, "formation_energy_eV_per_atom": -3.735, "cohesive_energy_eV_per_atom": 7.03, "band_gap_eV": 3.92, "least_direct_gap_eV": 3.96, "magnetic_order": "ferrimagnetic", "net_spin_moment_μB_per_formula_unit": 0.0, "largest_atomic_spin_moment_μB": 6.86}, "measured": ["Measured at 293 K: a = 10.811 Å (Delacotte et al., Chemistry of Materials, 2022; COD 4004084). The relaxed volume is 0.3% smaller. In the measured cell, the relaxed fractional coordinates put every atom within 0.07 Å of its measured place."], "notes_on_the_results": {"notes": ["Relaxed Gd₂O₃: space group Ia-3, 40 atoms in the primitive cell, 15.75 Å³ per atom, 7.64 g/cm³", "Neighbours: Gd1 has 6 O at 2.33 Å [GdO₆ octahedron, angles 79 to 101°]. Gd2 has 6 O (2 at 2.29, 2 at 2.30 and 2 at 2.38 Å). O has 4 Gd at 2.29 to 2.38 Å. The shortest Gd–Gd distance is 3.59 Å.", "Formation energy: −3.735 eV per atom, from ferromagnetic hcp Gd (space group P6_3/mmc) and O₂ molecules.", "Magnetism: ferrimagnetic, with no net moment. Its opposed Gd moments are equal, as in an antiferromagnet, and it counts as ferrimagnetic only because no symmetry relates their sites. Spins are opposed in 2/3 of the Gd1–Gd2 pairs at 3.59 Å and in 2/3 of the Gd2–Gd2 pairs at 3.60 Å. The moments within atomic spheres, whose radii are about 0.4 of each atom's shortest bond and so grow with it, are Gd1 6.86; Gd2 6.86 and −6.85 μB.", "This is the lowest state found from six collinear starts. On the structure relaxed from parallel spins, rougher runs with fewer k-points give the states these energies in meV per Gd, by the share of Gd1–Gd2 pairs that are opposed: this order (2/3 at 3.59 Å), −5.1; half at 3.59 Å, −5.1; 5/6 at 3.59 Å, −5.0; 1/3 at 3.59 Å, −3.9; all at 3.59 Å, −3.6; parallel, 0. With the full k-points, and relaxed only where that promised a gain, this state lies 5.2 meV per Gd below parallel spins. Relaxing this order promised next to no gain, so its structure is the one to which the parallel start relaxed.", "Band gap (r²SCAN): 3.92 eV, indirect, from H to Γ. Both edges belong to the spin of the positive moments. The least direct gap within one spin is 3.96 eV, at Γ."]}, "run_times": {"this_calculation": ["The learned potential PET-OMat, first guess at the structure, which DFT may not use (40 atoms): 10 s on 4 vCPUs (AMD EPYC).", "VASP, r²SCAN single point, 3 runs (40 atoms, 2×2×2 k-mesh, spin-polarised, light settings): 35 to 38 min each on 4 vCPUs (AMD EPYC), summing to 1.8 h.", "VASP, r²SCAN single point, 7 runs (spin-polarised): from 14 min (40 atoms, 2×2×2 k-mesh, light settings) to 85 min (80 atoms, 4 k-points, light settings) on 16 vCPUs (AMD EPYC), summing to 5.0 h.", "The learned potential PET-OMat, finite-difference Hessian to precondition DFT's relaxation (40 atoms): 9 s on 4 vCPUs (Intel Xeon).", "VASP, r²SCAN relaxation (40 atoms, 2×2×2 k-mesh, spin-polarised, 2 steps): 31 min on 16 vCPUs (AMD EPYC).", "VASP, r²SCAN single point with band energies (40 atoms, 32 k-points, bands at 88 k-points, spin-polarised): 4.1 h on 16 vCPUs (AMD EPYC).", "Together these used 161 vCPU-hours."]}}